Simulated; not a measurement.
{"formula": "Cs6AgBr5", "space_group": "C2/m", "property": "spin–orbit splittings at the band edges", "method": {"name": "r²SCAN with spin–orbit coupling", "program": "dft", "known_error": "In our tests on 11 semiconductors with no atom heavier than tellurium, r²SCAN's split-off energies were typically 5% under the measured ones (in Carrier and Wei, arXiv:cond-mat/0403409), while its gaps are usually too narrow, and its spin splittings have had only one test against measurement (Sakano et al., arXiv:1205.3005)."}, "notes": ["The bands, and so the gap, were made self-consistent with spin–orbit coupling, with no atom moved.", "The crystal has an inversion, which with time reversal keeps every level twofold, so no band's spins are split.", "Coordinates of k are in the reciprocal axes of the conventional cell.", "The remaining notes are on the crystal's structure and ground state.", "r²SCAN+rVV10 puts Cu's and Ag's filled d levels too high, so such a compound's gap is typically 1 to 2 eV too narrow, and can close."], "structure": {"cell": {"a": 8.889, "b": 15.398, "c": 8.888, "beta": 109.47}, "sites": [["Cs", "4i", 0.2551, 0, 0.7477], ["Cs", "8j", 0.2459, 0.3304, 0.7467], ["Ag", "2a", 0, 0, 0], ["Br", "2d", 0, 0.5, 0.5], ["Br", "4g", 0, 0.3329, 0], ["Br", "4h", 0, 0.1646, 0.5]], "relaxed_in": "r²SCAN+rVV10", "starting_structure": "a calculated one from the Alexandria database"}, "values": {"r²SCAN_gap_without_the_coupling_eV": 2.88, "r²SCAN_gap_with_the_coupling_eV": 2.87, "valence_top_at": "near k = (0.38, 0.96, −0.17)", "conduction_bottom_at": "zone-boundary point k = (0, 0, 0.5)", "valence_spin_splitting_meV": 0, "valence_spin_splitting_coefficient_α_eV_Å": 0, "conduction_spin_splitting_meV": 0, "conduction_spin_splitting_coefficient_α_eV_Å": 0}, "ground_state": {"method": "r²SCAN+rVV10", "program": "dft", "energy_above_hull_meV_per_atom": 78, "magnetic_order": "none"}, "notes_on_the_results": {"notes": ["Without the coupling, neither edge is a threefold level that lies clear of the other bands, so no split-off energy is given."]}, "run_times": {"this_property": ["r²SCAN single point, 2 runs (12 atoms): 20 s (3×3×3 k-mesh) and 48 s (80 k-points) on 4 vCPUs (Intel Xeon).", "r²SCAN single point with band energies, 2 runs (12 atoms, 3×3×3 k-mesh): 16 s (bands at 54 k-points) and 22 s (bands at 51 k-points) on 16 vCPUs (Intel Xeon).", "r²SCAN single point with band energies (12 atoms, 3×3×3 k-mesh, bands at 15 k-points): 30 s on 4 vCPUs (Intel Xeon).", "r²SCAN+SOC single point with band energies (12 atoms, 3×3×3 k-mesh, with a search for the band edges over many further k-points): 26 s on 16 vCPUs (Intel Xeon).", "Together these used 24 vCPU-minutes."]}}